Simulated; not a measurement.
{"formula": "CsPO2S", "space_group": "P2_1/c", "property": "band gap", "method": {"name": "HSE06, without phonons or spin–orbit coupling, but for the values that name the coupling", "program": "dft", "known_error": "In our tests on crystals other than halides to which it gave 4 to 6 eV, HSE06 missed 14 measured band gaps by 0.4 eV on average, nearly always too narrow, and 28 edges of absorption by as much, either way."}, "values": {"band_gap_eV": 5.58, "gap_type": "direct", "valence_top_at": "Γ", "conduction_bottom_at": "Γ", "least_direct_gap_eV": 5.58, "band_gap_with_spin_orbit_eV": 5.58}, "structure": {"cell": {"a": 13.327, "b": 8.395, "c": 13.011, "beta": 91.77}, "sites": [["Cs", "4e", 0.0296, 0.215, 0.1612], ["Cs", "4e", 0.256, 0.4962, 0.9038], ["Cs", "4e", 0.4225, 0.2073, 0.6834], ["P", "4e", 0.1487, 0.6957, 0.6213], ["P", "4e", 0.2364, 0.0485, 0.9838], ["P", "4e", 0.366, 0.666, 0.6089], ["O", "4e", 0.1336, 0.6049, 0.7178], ["O", "4e", 0.1498, 0.5719, 0.5247], ["O", "4e", 0.2375, 0.1966, 0.0468], ["O", "4e", 0.262, 0.734, 0.118], ["O", "4e", 0.3375, 0.5548, 0.5103], ["O", "4e", 0.3848, 0.5675, 0.7025], ["S", "4e", 0.0565, 0.6315, 0.0826], ["S", "4e", 0.218, 0.0612, 0.8343], ["S", "4e", 0.4681, 0.6804, 0.0668]], "relaxed_in": "r²SCAN", "starting_structure": "a measured one from the Crystallography Open Database"}, "ground_state": {"method": "r²SCAN", "program": "dft", "energy_above_hull_meV_per_atom": 9, "band_gap_eV": 4.89, "magnetic_order": "none"}, "notes_on_the_results": {"notes": ["Spin–orbit coupling doesn't change the gap in r²SCAN on this structure, and so is taken not to change HSE06's."]}, "run_times": {"this_property": ["HSE06 single point with band energies (60 atoms, 4 k-points, bands at 6 k-points): 77 s on 32 vCPUs (AMD EPYC).", "r²SCAN+SOC single point with band energies (60 atoms, 12 k-points, with a search for the band edges over many further k-points): 93 s on 16 vCPUs (AMD EPYC).", "Together these used 66 vCPU-minutes.", "Of these, the runs added for a study of the band edges with spin–orbit coupling (methods run: r²SCAN+SOC) used 25 vCPU-minutes.", "A calculation may also rest on runs that weren't added for it."]}}